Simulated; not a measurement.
{"material": "amorphous Mg₀.₇Al₀.₃O₁.₁₅ on GaN", "family": "amorphous insulators on GaN and silicon carbide", "design": {"channel": "GaN", "host": "Mg", "guest": "Al", "share": 0.3, "nitrogen": 0}, "what": "one periodic stack of amorphous Mg₀.₇Al₀.₃O₁.₁₅ and GaN(0001), with two interfaces", "formula": "Al18Ga120Mg42H18N120O78", "method": "Quenched from the melt with the learned potential PET-MAD, and partly relaxed in r²SCAN with the channel's inner planes held. The barriers use this stack's line-up, HSE06 edges for the channel, and dielectric-dependent PBE0 edges for the vibrating glass. The channel is two mirrored halves, whose backs are capped with hydrogen and face each other across a gap.", "check_against_measurements": {"summary": "Barriers for holes were compared with 18 photoemission values from three groups, mostly of simple oxides on GaN. A change of insulator within one group's values was 0.63 eV off, against 1.03 eV for predicting no change, but among the metal oxides alone it was hardly better than predicting no change. Barriers for electrons failed the same check (1.6 eV off, no better than no change), and oxynitrides, the interface's own dipole and the other properties are unchecked.", "properties": {"barrier for holes": {"bar": "missed, with an error in a change of 0.63 eV, where 0.5 was allowed and predicting no change gives 1.03", "least_change_taken_as_resolved": "0.65 eV"}}, "failed": {"barrier for electrons": "an error in a change of 1.63 eV, against a bar of 0.50 and 1.60 for predicting no change"}}, "known_limit": "Against 12 measured cases on GaN and SiC, ten of this method's conduction edges were within about 0.8 eV, as often high as low. MgO's was about 3 eV too low, and that of an oxide of Al and Ti 1.5 eV too high. So a change in the barrier for electrons between insulators was no better than predicting none.", "caveats": ["By our own rule, a cell is partly crystallised if its cations' strongest Bragg peak is over half a perfect crystal's. Glassy ones have 0.15 to 0.4 of it, and some lie between.", "The hybrid's gaps of these glasses can miss those of real films by about 2 eV either way. Silica's is 9.9 eV against a measured 8.9 (Afanas'ev and Stesmans, 2000), and MgO's barriers on GaN are 2.3 eV for holes and 0.1 for electrons, against a measured 1.2 and 2.8 (Supardan and colleagues, 2019)."], "why_null": "On GaN, this method put the conduction edge about 3 eV too low for MgO, and 1.5 eV too high for an oxide of Al and Ti, so it gives no barrier for electrons for insulators like those.", "against_photoemission": "This very pair wasn't compared. In the check's MgO on GaN, the insulator's conduction edge over the channel's valence edge is 2.91 eV below one group's measured value, and the barrier for holes is 1.12 eV above one group's measured value. This design may miss by another amount.", "quench_ps": 13.8, "partly_crystallised": false, "strongest_bragg_peak_of_the_cations": 0.277, "barriers_ev": {"electrons": null, "holes": 1.8}, "r2scan_gap_at_one_k_point_ev": 2.325, "largest_force_left_ev_angstrom": 0.113, "structure_from_learned_potential": {"lattice_angstrom": [[9.567, 5.524, 0.0], [-9.567, 5.524, 0.0], [0.0, 0.0, 46.111]], "sites_fractional": [["Ga", 0.0017, 0.5013, 0.6071], ["Ga", 0.171, 0.8329, 0.6065], ["Ga", 0.0018, 0.0021, 0.6102], ["Ga", 0.169, 0.3348, 0.609], ["Ga", 0.333, 0.6681, 0.606], ["Ga", 0.3351, 0.1666, 0.609], ["Ga", 0.5005, 0.4989, 0.6068], ["Ga", 0.6732, 0.8371, 0.6096], ["Ga", 0.5039, 0.0022, 0.6072], ["Ga", 0.6681, 0.3353, 0.6089], ["Ga", 0.835, 0.6685, 0.6095], ["Ga", 0.8386, 0.1712, 0.6077], ["N", 0.1669, 0.6667, 0.5928], ["N", 0.336, 0.001, 0.5941], ["N", 0.1678, 0.1672, 0.5953], ["N", 0.3339, 0.5008, 0.594], ["N", 0.5046, 0.8342, 0.5946], ["N", 0.501, 0.3319, 0.5941], ["N", 0.6693, 0.6689, 0.595], ["N", 0.8372, 0.0026, 0.5949], ["N", 0.6706, 0.1701, 0.5943], ["N", 0.8341, 0.5022, 0.5948], ["N", 0.0025, 0.8354, 0.5955], ["N", 0.0043, 0.3361, 0.594], ["Ga", 0.1664, 0.6665, 0.5511], ["Ga", 0.3338, 0.0006, 0.5519], ["Ga", 0.1666, 0.1665, 0.5527], ["Ga", 0.333, 0.4995, 0.5518], ["Ga", 0.5013, 0.8336, 0.5521], ["Ga", 0.5002, 0.3326, 0.552], ["Ga", 0.6674, 0.6674, 0.5524], ["Ga", 0.834, 0.0001, 0.5524], ["Ga", 0.6674, 0.1676, 0.5521], ["Ga", 0.833, 0.5003, 0.5523], ["Ga", 0.9998, 0.8337, 0.5526], ["Ga", 0.0009, 0.3336, 0.5519], ["N", 0.0, 0.5, 0.5383], ["N", 0.1667, 0.8333, 0.5383], ["N", 0.0, 0.0, 0.5383], ["N", 0.1667, 0.3333, 0.5383], ["N", 0.3333, 0.6667, 0.5383], ["N", 0.3333, 0.1667, 0.5383], ["N", 0.5, 0.5, 0.5383], ["N", 0.6667, 0.8333, 0.5383], ["N", 0.5, 0.0, 0.5383], ["N", 0.6667, 0.3333, 0.5383], ["N", 0.8333, 0.6667, 0.5383], ["N", 0.8333, 0.1667, 0.5383], ["Ga", 0.0, 0.5, 0.4958], ["Ga", 0.1667, 0.8333, 0.4958], ["Ga", 0.0, 0.0, 0.4958], ["Ga", 0.1667, 0.3333, 0.4958], ["Ga", 0.3333, 0.6667, 0.4958], ["Ga", 0.3333, 0.1667, 0.4958], ["Ga", 0.5, 0.5, 0.4958], ["Ga", 0.6667, 0.8333, 0.4958], ["Ga", 0.5, 0.0, 0.4958], ["Ga", 0.6667, 0.3333, 0.4958], ["Ga", 0.8333, 0.6667, 0.4958], ["Ga", 0.8333, 0.1667, 0.4958], ["N", 0.1667, 0.6667, 0.4819], ["N", 0.3333, 1.0, 0.4819], ["N", 0.1667, 0.1667, 0.4819], ["N", 0.3333, 0.5, 0.4819], ["N", 0.5, 0.8333, 0.4819], ["N", 0.5, 0.3333, 0.4819], ["N", 0.6667, 0.6667, 0.4819], ["N", 0.8333, 1.0, 0.4819], ["N", 0.6667, 0.1667, 0.4819], ["N", 0.8333, 0.5, 0.4819], ["N", 0.0, 0.8333, 0.4819], ["N", 1.0, 0.3333, 0.4819], ["Ga", 0.1667, 0.6667, 0.4395], ["Ga", 0.3333, 1.0, 0.4395], ["Ga", 0.1667, 0.1667, 0.4395], ["Ga", 0.3333, 0.5, 0.4395], ["Ga", 0.5, 0.8333, 0.4395], ["Ga", 0.5, 0.3333, 0.4395], ["Ga", 0.6667, 0.6667, 0.4395], ["Ga", 0.8333, 1.0, 0.4395], ["Ga", 0.6667, 0.1667, 0.4395], ["Ga", 0.8333, 0.5, 0.4395], ["Ga", 0.0, 0.8333, 0.4395], ["Ga", 1.0, 0.3333, 0.4395], ["N", 0.0, 0.5, 0.4256], ["N", 0.1667, 0.8333, 0.4256], ["N", 0.0, 0.0, 0.4256], ["N", 0.1667, 0.3333, 0.4256], ["N", 0.3333, 0.6667, 0.4256], ["N", 0.3333, 0.1667, 0.4256], ["N", 0.5, 0.5, 0.4256], ["N", 0.6667, 0.8333, 0.4256], ["N", 0.5, 0.0, 0.4256], ["N", 0.6667, 0.3333, 0.4256], ["N", 0.8333, 0.6667, 0.4256], ["N", 0.8333, 0.1667, 0.4256], ["Ga", 0.0, 0.5, 0.3832], ["Ga", 0.1667, 0.8333, 0.3832], ["Ga", 0.0, 0.0, 0.3832], ["Ga", 0.1667, 0.3333, 0.3832], ["Ga", 0.3333, 0.6667, 0.3832], ["Ga", 0.3333, 0.1667, 0.3832], ["Ga", 0.5, 0.5, 0.3832], ["Ga", 0.6667, 0.8333, 0.3832], ["Ga", 0.5, 0.0, 0.3832], ["Ga", 0.6667, 0.3333, 0.3832], ["Ga", 0.8333, 0.6667, 0.3832], ["Ga", 0.8333, 0.1667, 0.3832], ["N", 0.1667, 0.6667, 0.3693], ["N", 0.3333, 1.0, 0.3693], ["N", 0.1667, 0.1667, 0.3693], ["N", 0.3333, 0.5, 0.3693], ["N", 0.5, 0.8333, 0.3693], ["N", 0.5, 0.3333, 0.3693], ["N", 0.6667, 0.6667, 0.3693], ["N", 0.8333, 1.0, 0.3693], ["N", 0.6667, 0.1667, 0.3693], ["N", 0.8333, 0.5, 0.3693], ["N", 0.0, 0.8333, 0.3693], ["N", 1.0, 0.3333, 0.3693], ["H", 0.3333, 1.0, 0.3472], ["H", 0.1667, 0.1667, 0.3472], ["H", 0.3333, 0.5, 0.3472], ["H", 0.5, 0.8333, 0.3472], ["H", 0.6667, 0.6667, 0.3472], ["H", 0.6667, 0.1667, 0.3472], ["H", 0.8333, 0.5, 0.3472], ["H", 0.0, 0.8333, 0.3472], ["H", 1.0, 0.3333, 0.3472], ["Ga", 0.9968, 0.4961, 0.0011], ["Ga", 0.1655, 0.8253, 0.0006], ["Ga", 0.0009, 0.0005, 0.9994], ["Ga", 0.1695, 0.3315, 0.998], ["Ga", 0.3295, 0.6578, 0.9986], ["Ga", 0.3287, 0.1551, 0.9975], ["Ga", 0.4992, 0.503, 0.0007], ["Ga", 0.669, 0.8374, 0.0005], ["Ga", 0.497, 0.9939, 0.0008], ["Ga", 0.6594, 0.3285, 0.9999], ["Ga", 0.8325, 0.6689, 0.001], ["Ga", 0.8334, 0.1674, 0.0018], ["N", 0.1654, 0.6613, 0.0145], ["N", 0.3303, 0.9937, 0.0143], ["N", 0.1677, 0.164, 0.0128], ["N", 0.3305, 0.496, 0.0146], ["N", 0.4963, 0.8265, 0.0131], ["N", 0.4924, 0.3288, 0.0121], ["N", 0.6673, 0.6688, 0.0146], ["N", 0.8364, 0.0015, 0.0149], ["N", 0.6633, 0.1642, 0.0143], ["N", 0.8281, 0.4972, 0.0136], ["N", 0.0024, 0.8338, 0.0132], ["N", 0.0031, 0.3326, 0.0135], ["Ga", 0.1673, 0.6662, 0.0565], ["Ga", 0.333, 0.9997, 0.0563], ["Ga", 0.1673, 0.1668, 0.0555], ["Ga", 0.3325, 0.4995, 0.0562], ["Ga", 0.4991, 0.8317, 0.0559], ["Ga", 0.4984, 0.3324, 0.0555], ["Ga", 0.6667, 0.667, 0.0566], ["Ga", 0.8341, 0.0, 0.0567], ["Ga", 0.6662, 0.1664, 0.0565], ["Ga", 0.8326, 0.4995, 0.0562], ["Ga", 0.0007, 0.834, 0.0561], ["Ga", 0.0015, 0.3335, 0.0561], ["N", 0.0, 0.5, 0.0702], ["N", 0.1667, 0.8333, 0.0702], ["N", 0.0, 0.0, 0.0702], ["N", 0.1667, 0.3333, 0.0702], ["N", 0.3333, 0.6667, 0.0702], ["N", 0.3333, 0.1667, 0.0702], ["N", 0.5, 0.5, 0.0702], ["N", 0.6667, 0.8333, 0.0702], ["N", 0.5, 0.0, 0.0702], ["N", 0.6667, 0.3333, 0.0702], ["N", 0.8333, 0.6667, 0.0702], ["N", 0.8333, 0.1667, 0.0702], ["Ga", 0.0, 0.5, 0.1126], ["Ga", 0.1667, 0.8333, 0.1126], ["Ga", 0.0, 0.0, 0.1126], ["Ga", 0.1667, 0.3333, 0.1126], ["Ga", 0.3333, 0.6667, 0.1126], ["Ga", 0.3333, 0.1667, 0.1126], ["Ga", 0.5, 0.5, 0.1126], ["Ga", 0.6667, 0.8333, 0.1126], ["Ga", 0.5, 0.0, 0.1126], ["Ga", 0.6667, 0.3333, 0.1126], ["Ga", 0.8333, 0.6667, 0.1126], ["Ga", 0.8333, 0.1667, 0.1126], ["N", 0.1667, 0.6667, 0.1265], ["N", 0.3333, 1.0, 0.1265], ["N", 0.1667, 0.1667, 0.1265], ["N", 0.3333, 0.5, 0.1265], ["N", 0.5, 0.8333, 0.1265], ["N", 0.5, 0.3333, 0.1265], ["N", 0.6667, 0.6667, 0.1265], ["N", 0.8333, 1.0, 0.1265], ["N", 0.6667, 0.1667, 0.1265], ["N", 0.8333, 0.5, 0.1265], ["N", 0.0, 0.8333, 0.1265], ["N", 1.0, 0.3333, 0.1265], ["Ga", 0.1667, 0.6667, 0.169], ["Ga", 0.3333, 1.0, 0.169], ["Ga", 0.1667, 0.1667, 0.169], ["Ga", 0.3333, 0.5, 0.169], ["Ga", 0.5, 0.8333, 0.169], ["Ga", 0.5, 0.3333, 0.169], ["Ga", 0.6667, 0.6667, 0.169], ["Ga", 0.8333, 1.0, 0.169], ["Ga", 0.6667, 0.1667, 0.169], ["Ga", 0.8333, 0.5, 0.169], ["Ga", 0.0, 0.8333, 0.169], ["Ga", 1.0, 0.3333, 0.169], ["N", 0.0, 0.5, 0.1829], ["N", 0.1667, 0.8333, 0.1829], ["N", 0.0, 0.0, 0.1829], ["N", 0.1667, 0.3333, 0.1829], ["N", 0.3333, 0.6667, 0.1829], ["N", 0.3333, 0.1667, 0.1829], ["N", 0.5, 0.5, 0.1829], ["N", 0.6667, 0.8333, 0.1829], ["N", 0.5, 0.0, 0.1829], ["N", 0.6667, 0.3333, 0.1829], ["N", 0.8333, 0.6667, 0.1829], ["N", 0.8333, 0.1667, 0.1829], ["Ga", 0.0, 0.5, 0.2253], ["Ga", 0.1667, 0.8333, 0.2253], ["Ga", 0.0, 0.0, 0.2253], ["Ga", 0.1667, 0.3333, 0.2253], ["Ga", 0.3333, 0.6667, 0.2253], ["Ga", 0.3333, 0.1667, 0.2253], ["Ga", 0.5, 0.5, 0.2253], ["Ga", 0.6667, 0.8333, 0.2253], ["Ga", 0.5, 0.0, 0.2253], ["Ga", 0.6667, 0.3333, 0.2253], ["Ga", 0.8333, 0.6667, 0.2253], ["Ga", 0.8333, 0.1667, 0.2253], ["N", 0.1667, 0.6667, 0.2392], ["N", 0.3333, 1.0, 0.2392], ["N", 0.1667, 0.1667, 0.2392], ["N", 0.3333, 0.5, 0.2392], ["N", 0.5, 0.8333, 0.2392], ["N", 0.5, 0.3333, 0.2392], ["N", 0.6667, 0.6667, 0.2392], ["N", 0.8333, 1.0, 0.2392], ["N", 0.6667, 0.1667, 0.2392], ["N", 0.8333, 0.5, 0.2392], ["N", 0.0, 0.8333, 0.2392], ["N", 1.0, 0.3333, 0.2392], ["H", 0.3333, 1.0, 0.2613], ["H", 0.1667, 0.1667, 0.2613], ["H", 0.3333, 0.5, 0.2613], ["H", 0.5, 0.8333, 0.2613], ["H", 0.6667, 0.6667, 0.2613], ["H", 0.6667, 0.1667, 0.2613], ["H", 0.8333, 0.5, 0.2613], ["H", 0.0, 0.8333, 0.2613], ["H", 1.0, 0.3333, 0.2613], ["O", 0.6746, 0.0052, 0.8719], ["O", 0.6499, 0.4907, 0.6957], ["O", 0.014, 0.1808, 0.6988], ["O", 0.1787, 0.5428, 0.6935], ["Mg", 0.7273, 0.6174, 0.8809], ["O", 0.0003, 0.9981, 0.651], ["Al", 0.5243, 0.9989, 0.7122], ["Mg", 0.0548, 0.2921, 0.7757], ["O", 0.9934, 0.01, 0.9583], ["Mg", 0.299, 0.8649, 0.76], ["Mg", 0.6661, 0.6953, 0.9443], ["Mg", 0.5338, 0.5384, 0.7247], ["Al", 0.6012, 0.472, 0.7784], ["O", 0.6691, 0.3361, 0.6494], ["O", 0.7042, 0.4439, 0.8041], ["O", 0.1739, 0.3394, 0.6494], ["O", 0.3225, 0.2783, 0.7014], ["O", 0.2375, 0.6802, 0.8588], ["O", 0.8645, 0.0586, 0.9101], ["O", 0.0128, 0.5116, 0.6472], ["O", 0.161, 0.9441, 0.8513], ["O", 0.3015, 0.0957, 0.9581], ["O", 0.1807, 0.8014, 0.9597], ["O", 0.4366, 0.1389, 0.8064], ["Al", 0.2129, 0.5522, 0.8849], ["O", 0.7522, 0.4885, 0.9088], ["O", 0.3298, 0.904, 0.9092], ["Al", 0.3484, 0.4794, 0.9414], ["Mg", 0.5029, 0.8237, 0.6644], ["Mg", 0.0723, 0.8162, 0.7243], ["Al", 0.8701, 0.5829, 0.8194], ["Mg", 0.0464, 0.393, 0.8315], ["O", 0.2532, 0.788, 0.7992], ["Al", 0.5502, 0.0864, 0.8254], ["Mg", 0.2713, 0.955, 0.8206], ["O", 0.519, 0.4561, 0.862], ["O", 0.4959, 0.6515, 0.6916], ["O", 0.2874, 0.6131, 0.9591], ["Mg", 0.8024, 0.3211, 0.793], ["O", 0.426, 0.9335, 0.8425], ["O", 0.1787, 0.8194, 0.6471], ["Mg", 0.3657, 0.534, 0.7866], ["Mg", 0.5361, 0.1257, 0.7668], ["Mg", 0.5335, 0.6142, 0.8399], ["Mg", 0.3405, 0.5142, 0.6641], ["O", 0.8482, 0.1853, 0.6477], ["Mg", 0.1143, 0.5801, 0.7801], ["O", 0.0292, 0.6725, 0.6922], ["O", 0.388, 0.8485, 0.6947], ["O", 0.6387, 0.2289, 0.848], ["O", 0.8372, 0.6759, 0.6501], ["Al", 0.1493, 0.6334, 0.9451], ["Mg", 0.5438, 0.3398, 0.8329], ["Al", 0.0908, 0.0038, 0.8777], ["O", 0.7651, 0.7797, 0.909], ["O", 0.3399, 0.5449, 0.9062], ["Mg", 0.6755, 0.1707, 0.6639], ["O", 0.7049, 0.762, 0.8556], ["Mg", 0.8342, 0.5101, 0.6711], ["Mg", 0.0083, 0.2071, 0.8831], ["O", 0.8735, 0.603, 0.8566], ["O", 0.4923, 0.4911, 0.6465], ["O", 0.1621, 0.3945, 0.8656], ["O", 0.0655, 0.8785, 0.9038], ["Mg", 0.8466, 0.2329, 0.7277], ["Mg", 0.943, 0.8354, 0.9346], ["Al", 0.3435, 0.7551, 0.828], ["Al", 0.0417, 0.5348, 0.7179], ["Al", 0.1601, 0.659, 0.665], ["O", 0.3137, 0.0579, 0.7521], ["O", 0.8748, 0.117, 0.7555], ["O", 0.9149, 0.2249, 0.8078], ["Al", 0.8285, 0.7885, 0.7721], ["O", 0.8273, 0.6761, 0.9606], ["O", 0.6824, 0.8431, 0.6504], ["O", 0.3196, 0.6696, 0.6464], ["O", 0.9903, 0.514, 0.9613], ["O", 0.8747, 0.3934, 0.7003], ["Al", 0.3239, 0.1273, 0.7165], ["O", 0.8041, 0.909, 0.7943], ["O", 0.4888, 0.9471, 0.7478], ["O", 0.3646, 0.535, 0.7431], ["O", 0.6491, 0.0823, 0.7971], ["O", 0.5024, 0.5561, 0.9627], ["O", 0.5174, 0.352, 0.7499], ["Al", 0.725, 0.188, 0.8764], ["Mg", 0.5655, 0.329, 0.9202], ["Mg", 0.8682, 0.8601, 0.8303], ["O", 0.1021, 0.5965, 0.907], ["O", 0.1393, 0.6931, 0.7432], ["O", 0.4871, 0.1416, 0.702], ["Mg", 0.01, 0.343, 0.6695], ["O", 0.8994, 0.3161, 0.8748], ["O", 0.6104, 0.169, 0.9056], ["Mg", 0.0004, 0.0671, 0.7366], ["O", 0.9618, 0.4999, 0.8085], ["Mg", 0.1682, 0.802, 0.8829], ["O", 0.6937, 0.0651, 0.6978], ["O", 0.1823, 0.9822, 0.6971], ["Mg", 0.211, 0.3546, 0.7256], ["O", 0.8962, 0.7358, 0.8019], ["O", 0.1775, 0.4603, 0.7981], ["O", 0.9413, 0.002, 0.8615], ["O", 0.9455, 0.8684, 0.7427], ["Mg", 0.3342, 0.3745, 0.8842], ["O", 0.6738, 0.6339, 0.7605], ["O", 0.3346, 0.1585, 0.649], ["Mg", 0.2156, 0.1842, 0.9356], ["Mg", 0.4891, 0.9677, 0.8861], ["Mg", 0.3392, 0.9887, 0.6669], ["O", 0.0382, 0.4137, 0.7447], ["Mg", 0.6517, 0.6491, 0.6673], ["O", 0.4877, 0.9976, 0.9609], ["Al", 0.3265, 0.957, 0.9446], ["O", 0.8231, 0.1592, 0.962], ["O", 0.4519, 0.4211, 0.8005], ["O", 0.7018, 0.8698, 0.9611], ["Mg", 0.3395, 0.2325, 0.7747], ["Mg", 0.6595, 0.3524, 0.7223], ["O", 0.4023, 0.3544, 0.9228], ["O", 0.1689, 0.2195, 0.7575], ["Mg", 0.9046, 0.4927, 0.8861], ["O", 0.5099, 0.002, 0.6471], ["Al", 0.8455, 0.0262, 0.947], ["Al", 0.7755, 0.9137, 0.8827], ["Mg", 0.1656, 0.1681, 0.6707], ["Mg", 0.4958, 0.3349, 0.6685], ["Mg", 0.8197, 0.504, 0.9481], ["Al", 0.7988, 0.0638, 0.7899], ["O", 0.2026, 0.3313, 0.9587], ["O", 0.1703, 0.1735, 0.893], ["O", 0.6588, 0.3252, 0.9595], ["O", 0.7194, 0.2732, 0.7529], ["Mg", 0.8441, 0.0322, 0.6709], ["Mg", 0.3621, 0.6755, 0.7169], ["Mg", 0.6588, 0.1548, 0.946], ["Mg", 0.0225, 0.8358, 0.665], ["O", 0.4416, 0.6837, 0.8163]]}, "structure_after_r2scan": {"lattice_angstrom": [[9.567, 5.524, 0.0], [-9.567, 5.524, 0.0], [0.0, 0.0, 46.111]], "sites_fractional": [["Ga", 0.0026, 0.5024, 0.6073], ["Ga", 0.1717, 0.8339, 0.6066], ["Ga", 0.0022, 0.003, 0.6102], ["Ga", 0.1697, 0.3357, 0.6093], ["Ga", 0.3337, 0.6692, 0.6063], ["Ga", 0.3356, 0.1678, 0.6093], ["Ga", 0.501, 0.4998, 0.6072], ["Ga", 0.6735, 0.8379, 0.6098], ["Ga", 0.5042, 0.0029, 0.6075], ["Ga", 0.6685, 0.3362, 0.6092], ["Ga", 0.8353, 0.6693, 0.6097], ["Ga", 0.839, 0.1721, 0.6078], ["N", 0.1678, 0.6678, 0.5929], ["N", 0.3365, 0.0021, 0.5942], ["N", 0.1684, 0.1681, 0.5954], ["N", 0.3345, 0.5017, 0.5942], ["N", 0.5051, 0.8351, 0.5947], ["N", 0.5017, 0.3332, 0.5944], ["N", 0.6698, 0.6697, 0.5951], ["N", 0.8375, 0.0033, 0.595], ["N", 0.671, 0.171, 0.5945], ["N", 0.8348, 0.503, 0.595], ["N", 0.003, 0.8362, 0.5956], ["N", 0.0051, 0.3371, 0.5942], ["Ga", 0.1666, 0.6666, 0.5513], ["Ga", 0.334, 0.0008, 0.5521], ["Ga", 0.1667, 0.1667, 0.5529], ["Ga", 0.333, 0.4996, 0.5521], ["Ga", 0.5014, 0.8338, 0.5523], ["Ga", 0.5002, 0.3328, 0.5523], ["Ga", 0.6674, 0.6675, 0.5526], ["Ga", 0.834, 0.0003, 0.5526], ["Ga", 0.6675, 0.1677, 0.5523], ["Ga", 0.8331, 0.5004, 0.5525], ["Ga", 0.9999, 0.8338, 0.5527], ["Ga", 0.001, 0.3338, 0.5521], ["N", 0.0, 0.5, 0.5383], ["N", 0.1667, 0.8333, 0.5383], ["N", 0.0, 0.0, 0.5383], ["N", 0.1667, 0.3333, 0.5383], ["N", 0.3333, 0.6667, 0.5383], ["N", 0.3333, 0.1667, 0.5383], ["N", 0.5, 0.5, 0.5383], ["N", 0.6667, 0.8333, 0.5383], ["N", 0.5, 0.0, 0.5383], ["N", 0.6667, 0.3333, 0.5383], ["N", 0.8333, 0.6667, 0.5383], ["N", 0.8333, 0.1667, 0.5383], ["Ga", 0.0, 0.5, 0.4958], ["Ga", 0.1667, 0.8333, 0.4958], ["Ga", 0.0, 0.0, 0.4958], ["Ga", 0.1667, 0.3333, 0.4958], ["Ga", 0.3333, 0.6667, 0.4958], ["Ga", 0.3333, 0.1667, 0.4958], ["Ga", 0.5, 0.5, 0.4958], ["Ga", 0.6667, 0.8333, 0.4958], ["Ga", 0.5, 0.0, 0.4958], ["Ga", 0.6667, 0.3333, 0.4958], ["Ga", 0.8333, 0.6667, 0.4958], ["Ga", 0.8333, 0.1667, 0.4958], ["N", 0.1667, 0.6667, 0.4819], ["N", 0.3333, 1.0, 0.4819], ["N", 0.1667, 0.1667, 0.4819], ["N", 0.3333, 0.5, 0.4819], ["N", 0.5, 0.8333, 0.4819], ["N", 0.5, 0.3333, 0.4819], ["N", 0.6667, 0.6667, 0.4819], ["N", 0.8333, 1.0, 0.4819], ["N", 0.6667, 0.1667, 0.4819], ["N", 0.8333, 0.5, 0.4819], ["N", 0.0, 0.8333, 0.4819], ["N", 1.0, 0.3333, 0.4819], ["Ga", 0.1667, 0.6667, 0.4395], ["Ga", 0.3333, 1.0, 0.4395], ["Ga", 0.1667, 0.1667, 0.4395], ["Ga", 0.3333, 0.5, 0.4395], ["Ga", 0.5, 0.8333, 0.4395], ["Ga", 0.5, 0.3333, 0.4395], ["Ga", 0.6667, 0.6667, 0.4395], ["Ga", 0.8333, 1.0, 0.4395], ["Ga", 0.6667, 0.1667, 0.4395], ["Ga", 0.8333, 0.5, 0.4395], ["Ga", 0.0, 0.8333, 0.4395], ["Ga", 1.0, 0.3333, 0.4395], ["N", 0.0, 0.5, 0.4256], ["N", 0.1667, 0.8333, 0.4256], ["N", 0.0, 0.0, 0.4256], ["N", 0.1667, 0.3333, 0.4256], ["N", 0.3333, 0.6667, 0.4256], ["N", 0.3333, 0.1667, 0.4256], ["N", 0.5, 0.5, 0.4256], ["N", 0.6667, 0.8333, 0.4256], ["N", 0.5, 0.0, 0.4256], ["N", 0.6667, 0.3333, 0.4256], ["N", 0.8333, 0.6667, 0.4256], ["N", 0.8333, 0.1667, 0.4256], ["Ga", 0.0, 0.5, 0.3832], ["Ga", 0.1667, 0.8333, 0.3832], ["Ga", 0.0, 0.0, 0.3832], ["Ga", 0.1667, 0.3333, 0.3832], ["Ga", 0.3333, 0.6667, 0.3832], ["Ga", 0.3333, 0.1667, 0.3832], ["Ga", 0.5, 0.5, 0.3832], ["Ga", 0.6667, 0.8333, 0.3832], ["Ga", 0.5, 0.0, 0.3832], ["Ga", 0.6667, 0.3333, 0.3832], ["Ga", 0.8333, 0.6667, 0.3832], ["Ga", 0.8333, 0.1667, 0.3832], ["N", 0.1667, 0.6667, 0.3693], ["N", 0.3333, 1.0, 0.3693], ["N", 0.1667, 0.1667, 0.3693], ["N", 0.3333, 0.5, 0.3693], ["N", 0.5, 0.8333, 0.3693], ["N", 0.5, 0.3333, 0.3693], ["N", 0.6667, 0.6667, 0.3693], ["N", 0.8333, 1.0, 0.3693], ["N", 0.6667, 0.1667, 0.3693], ["N", 0.8333, 0.5, 0.3693], ["N", 0.0, 0.8333, 0.3693], ["N", 1.0, 0.3333, 0.3693], ["H", 0.3333, 1.0, 0.3472], ["H", 0.1667, 0.1667, 0.3472], ["H", 0.3333, 0.5, 0.3472], ["H", 0.5, 0.8333, 0.3472], ["H", 0.6667, 0.6667, 0.3472], ["H", 0.6667, 0.1667, 0.3472], ["H", 0.8333, 0.5, 0.3472], ["H", 0.0, 0.8333, 0.3472], ["H", 1.0, 0.3333, 0.3472], ["Ga", 0.9955, 0.4975, 0.0011], ["Ga", 0.1646, 0.8263, 0.0008], ["Ga", 0.9993, 0.0013, 0.9995], ["Ga", 0.1679, 0.332, 0.9983], ["Ga", 0.3273, 0.6579, 0.9987], ["Ga", 0.3271, 0.1559, 0.9976], ["Ga", 0.4972, 0.5039, 0.0007], ["Ga", 0.6672, 0.8383, 0.0006], ["Ga", 0.4953, 0.9947, 0.0007], ["Ga", 0.6579, 0.3293, 1.0], ["Ga", 0.8306, 0.6696, 0.001], ["Ga", 0.8318, 0.1682, 0.0018], ["N", 0.1641, 0.6622, 0.0147], ["N", 0.3291, 0.9948, 0.0144], ["N", 0.1664, 0.1646, 0.013], ["N", 0.3289, 0.4967, 0.0147], ["N", 0.4945, 0.8272, 0.0131], ["N", 0.4911, 0.3298, 0.0122], ["N", 0.6657, 0.6697, 0.0146], ["N", 0.835, 0.0024, 0.015], ["N", 0.6618, 0.1648, 0.0143], ["N", 0.8268, 0.4981, 0.0137], ["N", 0.001, 0.8345, 0.0131], ["N", 0.0015, 0.3335, 0.0134], ["Ga", 0.1671, 0.6663, 0.0565], ["Ga", 0.3328, 0.9998, 0.0563], ["Ga", 0.1671, 0.1668, 0.0555], ["Ga", 0.3323, 0.4996, 0.0563], ["Ga", 0.4988, 0.8318, 0.0558], ["Ga", 0.4981, 0.3325, 0.0555], ["Ga", 0.6665, 0.6672, 0.0565], ["Ga", 0.834, 0.0002, 0.0566], ["Ga", 0.6659, 0.1665, 0.0564], ["Ga", 0.8324, 0.4997, 0.0562], ["Ga", 0.0006, 0.8341, 0.056], ["Ga", 0.0014, 0.3336, 0.056], ["N", 0.0, 0.5, 0.0702], ["N", 0.1667, 0.8333, 0.0702], ["N", 0.0, 0.0, 0.0702], ["N", 0.1667, 0.3333, 0.0702], ["N", 0.3333, 0.6667, 0.0702], ["N", 0.3333, 0.1667, 0.0702], ["N", 0.5, 0.5, 0.0702], ["N", 0.6667, 0.8333, 0.0702], ["N", 0.5, 0.0, 0.0702], ["N", 0.6667, 0.3333, 0.0702], ["N", 0.8333, 0.6667, 0.0702], ["N", 0.8333, 0.1667, 0.0702], ["Ga", 0.0, 0.5, 0.1126], ["Ga", 0.1667, 0.8333, 0.1126], ["Ga", 0.0, 0.0, 0.1126], ["Ga", 0.1667, 0.3333, 0.1126], ["Ga", 0.3333, 0.6667, 0.1126], ["Ga", 0.3333, 0.1667, 0.1126], ["Ga", 0.5, 0.5, 0.1126], ["Ga", 0.6667, 0.8333, 0.1126], ["Ga", 0.5, 0.0, 0.1126], ["Ga", 0.6667, 0.3333, 0.1126], ["Ga", 0.8333, 0.6667, 0.1126], ["Ga", 0.8333, 0.1667, 0.1126], ["N", 0.1667, 0.6667, 0.1265], ["N", 0.3333, 1.0, 0.1265], ["N", 0.1667, 0.1667, 0.1265], ["N", 0.3333, 0.5, 0.1265], ["N", 0.5, 0.8333, 0.1265], ["N", 0.5, 0.3333, 0.1265], ["N", 0.6667, 0.6667, 0.1265], ["N", 0.8333, 1.0, 0.1265], ["N", 0.6667, 0.1667, 0.1265], ["N", 0.8333, 0.5, 0.1265], ["N", 0.0, 0.8333, 0.1265], ["N", 1.0, 0.3333, 0.1265], ["Ga", 0.1667, 0.6667, 0.169], ["Ga", 0.3333, 1.0, 0.169], ["Ga", 0.1667, 0.1667, 0.169], ["Ga", 0.3333, 0.5, 0.169], ["Ga", 0.5, 0.8333, 0.169], ["Ga", 0.5, 0.3333, 0.169], ["Ga", 0.6667, 0.6667, 0.169], ["Ga", 0.8333, 1.0, 0.169], ["Ga", 0.6667, 0.1667, 0.169], ["Ga", 0.8333, 0.5, 0.169], ["Ga", 0.0, 0.8333, 0.169], ["Ga", 1.0, 0.3333, 0.169], ["N", 0.0, 0.5, 0.1829], ["N", 0.1667, 0.8333, 0.1829], ["N", 0.0, 0.0, 0.1829], ["N", 0.1667, 0.3333, 0.1829], ["N", 0.3333, 0.6667, 0.1829], ["N", 0.3333, 0.1667, 0.1829], ["N", 0.5, 0.5, 0.1829], ["N", 0.6667, 0.8333, 0.1829], ["N", 0.5, 0.0, 0.1829], ["N", 0.6667, 0.3333, 0.1829], ["N", 0.8333, 0.6667, 0.1829], ["N", 0.8333, 0.1667, 0.1829], ["Ga", 0.0, 0.5, 0.2253], ["Ga", 0.1667, 0.8333, 0.2253], ["Ga", 0.0, 0.0, 0.2253], ["Ga", 0.1667, 0.3333, 0.2253], ["Ga", 0.3333, 0.6667, 0.2253], ["Ga", 0.3333, 0.1667, 0.2253], ["Ga", 0.5, 0.5, 0.2253], ["Ga", 0.6667, 0.8333, 0.2253], ["Ga", 0.5, 0.0, 0.2253], ["Ga", 0.6667, 0.3333, 0.2253], ["Ga", 0.8333, 0.6667, 0.2253], ["Ga", 0.8333, 0.1667, 0.2253], ["N", 0.1667, 0.6667, 0.2392], ["N", 0.3333, 1.0, 0.2392], ["N", 0.1667, 0.1667, 0.2392], ["N", 0.3333, 0.5, 0.2392], ["N", 0.5, 0.8333, 0.2392], ["N", 0.5, 0.3333, 0.2392], ["N", 0.6667, 0.6667, 0.2392], ["N", 0.8333, 1.0, 0.2392], ["N", 0.6667, 0.1667, 0.2392], ["N", 0.8333, 0.5, 0.2392], ["N", 0.0, 0.8333, 0.2392], ["N", 1.0, 0.3333, 0.2392], ["H", 0.3333, 1.0, 0.2613], ["H", 0.1667, 0.1667, 0.2613], ["H", 0.3333, 0.5, 0.2613], ["H", 0.5, 0.8333, 0.2613], ["H", 0.6667, 0.6667, 0.2613], ["H", 0.6667, 0.1667, 0.2613], ["H", 0.8333, 0.5, 0.2613], ["H", 0.0, 0.8333, 0.2613], ["H", 1.0, 0.3333, 0.2613], ["O", 0.6683, 0.0046, 0.873], ["O", 0.6496, 0.4926, 0.6964], ["O", 0.0116, 0.1819, 0.6991], ["O", 0.1803, 0.5454, 0.6934], ["Mg", 0.7251, 0.6202, 0.8809], ["O", 0.0005, 0.0001, 0.651], ["Al", 0.5237, 0.0019, 0.7127], ["Mg", 0.0524, 0.2925, 0.7761], ["O", 0.9893, 0.0108, 0.9586], ["Mg", 0.2995, 0.8678, 0.7605], ["Mg", 0.6605, 0.6963, 0.9441], ["Mg", 0.5328, 0.5407, 0.7249], ["Al", 0.5964, 0.4665, 0.7788], ["O", 0.6698, 0.3379, 0.6496], ["O", 0.7003, 0.444, 0.8051], ["O", 0.1749, 0.3414, 0.6497], ["O", 0.3218, 0.2815, 0.7019], ["O", 0.2365, 0.6838, 0.8592], ["O", 0.8628, 0.0595, 0.9103], ["O", 0.0144, 0.5143, 0.6473], ["O", 0.1549, 0.9437, 0.8515], ["O", 0.2986, 0.0969, 0.9582], ["O", 0.1803, 0.8034, 0.96], ["O", 0.4285, 0.1388, 0.8058], ["Al", 0.2093, 0.5551, 0.8851], ["O", 0.7478, 0.4906, 0.909], ["O", 0.3245, 0.9038, 0.9092], ["Al", 0.3438, 0.4804, 0.9416], ["Mg", 0.504, 0.8265, 0.6651], ["Mg", 0.0757, 0.8221, 0.7249], ["Al", 0.8669, 0.5844, 0.8196], ["Mg", 0.0453, 0.3956, 0.8313], ["O", 0.2481, 0.787, 0.7993], ["Al", 0.5432, 0.0891, 0.8248], ["Mg", 0.2632, 0.9537, 0.8204], ["O", 0.5145, 0.4597, 0.8626], ["O", 0.4968, 0.6547, 0.6921], ["O", 0.2828, 0.6128, 0.9594], ["Mg", 0.7993, 0.3211, 0.7939], ["O", 0.4209, 0.9353, 0.8419], ["O", 0.1796, 0.8217, 0.6473], ["Mg", 0.3638, 0.5342, 0.787], ["Mg", 0.5379, 0.1381, 0.7663], ["Mg", 0.5299, 0.6197, 0.841], ["Mg", 0.341, 0.5165, 0.6647], ["O", 0.8486, 0.1871, 0.6478], ["Mg", 0.1132, 0.5826, 0.7804], ["O", 0.0316, 0.6757, 0.6924], ["O", 0.388, 0.8506, 0.6953], ["O", 0.6274, 0.2269, 0.8486], ["O", 0.8374, 0.6771, 0.6503], ["Al", 0.1469, 0.6358, 0.945], ["Mg", 0.5371, 0.3422, 0.8335], ["Al", 0.086, 0.006, 0.8777], ["O", 0.7608, 0.7817, 0.9092], ["O", 0.3349, 0.5469, 0.9066], ["Mg", 0.6758, 0.1722, 0.6641], ["O", 0.7026, 0.7648, 0.8559], ["Mg", 0.8362, 0.5125, 0.6711], ["Mg", 0.0026, 0.2087, 0.8831], ["O", 0.8722, 0.606, 0.8568], ["O", 0.493, 0.4935, 0.6469], ["O", 0.1562, 0.3971, 0.866], ["O", 0.0623, 0.8826, 0.9042], ["Mg", 0.8504, 0.2353, 0.7277], ["Mg", 0.9379, 0.8369, 0.9346], ["Al", 0.3401, 0.7568, 0.828], ["Al", 0.0438, 0.5372, 0.7179], ["Al", 0.1614, 0.6617, 0.6651], ["O", 0.2976, 0.0493, 0.7516], ["O", 0.8737, 0.1182, 0.7558], ["O", 0.9132, 0.2249, 0.8083], ["Al", 0.8224, 0.786, 0.772], ["O", 0.8221, 0.6769, 0.9608], ["O", 0.6822, 0.8447, 0.6505], ["O", 0.321, 0.6722, 0.6466], ["O", 0.9878, 0.5179, 0.9615], ["O", 0.876, 0.3962, 0.7002], ["Al", 0.3214, 0.1293, 0.7169], ["O", 0.7967, 0.9075, 0.7938], ["O", 0.4898, 0.9569, 0.7485], ["O", 0.3642, 0.5362, 0.7435], ["O", 0.6486, 0.0914, 0.7973], ["O", 0.4979, 0.5574, 0.963], ["O", 0.5165, 0.3381, 0.7513], ["Al", 0.7161, 0.1871, 0.8767], ["Mg", 0.5612, 0.3304, 0.9201], ["Mg", 0.8635, 0.8623, 0.8301], ["O", 0.0978, 0.5984, 0.9072], ["O", 0.1403, 0.6942, 0.7432], ["O", 0.4844, 0.1426, 0.7024], ["Mg", 0.0106, 0.3447, 0.6697], ["O", 0.8905, 0.3147, 0.8757], ["O", 0.6026, 0.1696, 0.906], ["Mg", 0.9988, 0.0673, 0.7373], ["O", 0.959, 0.5019, 0.8085], ["Mg", 0.1622, 0.8038, 0.883], ["O", 0.6917, 0.0654, 0.6978], ["O", 0.1808, 0.9861, 0.6965], ["Mg", 0.2063, 0.3567, 0.7266], ["O", 0.8919, 0.7368, 0.8021], ["O", 0.1752, 0.4621, 0.7981], ["O", 0.9372, 0.0046, 0.8614], ["O", 0.9398, 0.8661, 0.7426], ["Mg", 0.3292, 0.3767, 0.8846], ["O", 0.6696, 0.6277, 0.7606], ["O", 0.3357, 0.1614, 0.6492], ["Mg", 0.2118, 0.1849, 0.9356], ["Mg", 0.4816, 0.9675, 0.8855], ["Mg", 0.3397, 0.9918, 0.6671], ["O", 0.0434, 0.414, 0.7437], ["Mg", 0.6524, 0.6511, 0.6679], ["O", 0.485, 0.9996, 0.961], ["Al", 0.3239, 0.9588, 0.9445], ["O", 0.82, 0.1601, 0.9621], ["O", 0.446, 0.4173, 0.8003], ["O", 0.6985, 0.871, 0.9613], ["Mg", 0.334, 0.2271, 0.7756], ["Mg", 0.6659, 0.3581, 0.7227], ["O", 0.3982, 0.3562, 0.9231], ["O", 0.1667, 0.2199, 0.758], ["Mg", 0.8994, 0.4931, 0.8861], ["O", 0.51, 0.0042, 0.6473], ["Al", 0.8421, 0.0272, 0.947], ["Al", 0.7717, 0.9162, 0.8828], ["Mg", 0.1656, 0.1692, 0.6711], ["Mg", 0.4963, 0.3367, 0.669], ["Mg", 0.8165, 0.5059, 0.9479], ["Al", 0.7946, 0.0651, 0.7899], ["O", 0.1995, 0.3315, 0.959], ["O", 0.1662, 0.1756, 0.8929], ["O", 0.6569, 0.3267, 0.9597], ["O", 0.7269, 0.2799, 0.753], ["Mg", 0.8439, 0.0336, 0.671], ["Mg", 0.3615, 0.6766, 0.7173], ["Mg", 0.656, 0.1563, 0.9457], ["Mg", 0.0231, 0.8382, 0.6652], ["O", 0.4382, 0.6852, 0.8164]]}, "definitions": "The barrier for holes is the channel's valence edge less the insulator's, and that for electrons is the insulator's conduction edge less the channel's. By our own rule, the glass's valence edge passes over one filled level for every 20 anions, which in oxides usually puts it 0.2 to 0.7 eV under the highest, and with nitrogen can put it further. Its conduction edge passes over up to as many empty levels that are spread over fewer than ten atoms.", "run_times": ["r²SCAN and HSE06 on the channel's crystal (4 atoms): 11 s on 16 vCPUs (Intel Xeon).", "melt, quench and vibrations of the glass with PET-MAD, 6 runs (129 atoms): 3,215 to 3,412 s each on 4 vCPUs (AMD EPYC).", "r²SCAN relaxation of the glass in the DFT code, 6 runs (129 atoms): 93 to 545 s each on 16 vCPUs (AMD EPYC, Intel Xeon).", "levels of the glass in the DFT code, once with HSE06 and twice with dielectric-dependent PBE0, 6 runs (129 atoms): 276 to 616 s each on 16 vCPUs (AMD EPYC, Intel Xeon).", "melt and quench of the insulator on the channel with PET-MAD, 10 runs (306 atoms): 802 to 1,807 s each on 16 vCPUs (AMD EPYC, Intel Xeon).", "r²SCAN relaxation of the stack in the DFT code, 10 runs (396 atoms): 288 to 1,041 s each on 16 vCPUs (AMD EPYC, Intel Xeon)."]}